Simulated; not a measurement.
{"series": "Crystals of M(C5Me5)2H2 (C5Me5 is Cc1c(C)c(C)[c-](C)c1C)", "what_changes": "the metal M, or the crystal's form", "about": "These values are gathered from the members' own records, and the series may have further members that aren't given here. A pair of members is compared in the methods that have both. The methods disagree on it if two put it in opposite orders, each by more than any stated margin, and it's otherwise too close to tell if one is within that margin. Signs are counted likewise. A percentage is null where the mean size is within the margin. Agreement between methods doesn't show that they're right.", "quantities": [{"quantity": "the static energy of sublimation, in kJ/mol", "methods_and_checks": ["Plane-wave PAW DFT in VASP 6.6.1, at 520 eV, without spin–orbit coupling. rev-vdW-DF2 relaxed the crystal, with its cell and in its starting symmetry unless a mode at Γ proved clearly unstable, and the free molecule. r²SCAN-D4, r²SCAN+rVV10 and, in all but the dearest crystals, PBE0-D4 are single points on those structures. The compound is taken to stay this crystal and to evaporate whole: melting, other crystal forms, the loss of a ligand and decomposition weren't calculated, so a value doesn't show that it can be sublimed. In a check against measurements, rev-vdW-DF2 met our marks for enthalpies and temperatures, but missed our mark for changes between like compounds. They're mostly halides, carbonyls, cyclopentadienyls and β-diketonates, with no amide or alkoxide. Some vibrations, single points and gases' shapes were redone after its first scores. On 69 measured crystals the enthalpy's mean error was 13% in rev-vdW-DF2, 13% in r²SCAN-D4, 19% in r²SCAN+rVV10 and 11% in PBE0-D4, with biases of +8%, +3%, +17% and +3%. Part of that is the measurements', as two of one compound differ by 13% on average, in the 39 that have several. In rev-vdW-DF2 the change between 92 like pairs was off by 14 kJ/mol (81% of its mean size), with the right sign in 40 of the 53 changes of 10 kJ/mol or more. On 29, the kelvins at which a measured pressure is reached were off by 8%, 12%, 8% and 12%, in that order of methods, and the pressures by a mean 1.0, 1.6, 1.0 and 1.7 powers of ten. For the 16 metal-organics, hypothetical packings included, log10 of the calculated pressure over the measured one averaged +1.2, +1.9, +0.1 and +2.4, and 9 M(acac)3's entropies of sublimation were 12 to 20% too high, which r²SCAN+rVV10's high enthalpies offset. Hypothetical packings were off by 24% in 25 enthalpies and 15% in 6 temperatures, in rev-vdW-DF2. The worst temperature, ZrBr4's, was off by -44%."], "members": [{"member": "Zr(C5Me5)2H2 in P2_12_12, COD 4115763", "rev-vdW-DF2": 123.7, "r²SCAN-D4": 106.3, "r²SCAN+rVV10": 127.0, "PBE0-D4": 100.5}, {"member": "Hf(C5Me5)2H2 in P2_12_12, hypothetical, packed as its analogue in COD 4115763", "rev-vdW-DF2": 123.6, "r²SCAN-D4": 106.1, "r²SCAN+rVV10": 126.9, "PBE0-D4": 100.6}], "agreement": {"margin": 2.0, "all methods": {"on_each_member's_sign": {"agree": 2, "disagree": 0}, "on_each_pair's_order": {"agree": 0, "disagree": 0, "too_close_to_tell": 1}}, "r²SCAN-D4 against rev-vdW-DF2": {"on_each_member's_sign": {"agree": 2, "disagree": 0}, "on_each_pair's_order": {"agree": 0, "disagree": 0, "too_close_to_tell": 1}, "mean_difference": -17.5, "mean_absolute_difference_as_percent_of_the_mean_size": 14.1, "mean_absolute_difference_in_changes_between_members_as_percent_of_their_mean_size": null}, "r²SCAN+rVV10 against rev-vdW-DF2": {"on_each_member's_sign": {"agree": 2, "disagree": 0}, "on_each_pair's_order": {"agree": 0, "disagree": 0, "too_close_to_tell": 1}, "mean_difference": 3.3, "mean_absolute_difference_as_percent_of_the_mean_size": 2.7, "mean_absolute_difference_in_changes_between_members_as_percent_of_their_mean_size": null}, "PBE0-D4 against rev-vdW-DF2": {"on_each_member's_sign": {"agree": 2, "disagree": 0}, "on_each_pair's_order": {"agree": 0, "disagree": 0, "too_close_to_tell": 1}, "mean_difference": -23.1, "mean_absolute_difference_as_percent_of_the_mean_size": 18.7, "mean_absolute_difference_in_changes_between_members_as_percent_of_their_mean_size": null}}}]}